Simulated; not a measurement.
{"formula": "Ga3AlP4", "space_group": "P-43m", "property": "effective masses", "method": {"name": "r²SCAN without spin–orbit coupling or phonons, as the bare bands' conductivity masses, averaged over each edge's carriers at 300 K", "program": "The DFT code and BoltzTraP2 26.3.1", "known_error": "In our tests against HSE06 with spin–orbit coupling, r²SCAN's mean masses were 8% off for the electrons of 12 semiconductors and 13% off for the holes of nine, which were mostly too light."}, "notes": ["The distance to the next band is the least at one k-point, among the states within 0.1 eV of the edge.", "Spin–orbit coupling splits a degenerate valence top, and in our tests on nine cubic crystals made the holes' density-of-states mass 1.8 times lighter.", "Coordinates of k are in the reciprocal axes of the conventional cell.", "The remaining notes are on the crystal's structure and ground state.", "The gap in r²SCAN is typically 20 to 30% too narrow, by our tests."], "values": {"electron_mass_mₑ": 0.39, "electron_density_of_states_mass_mₑ": 1.3, "effective_density_of_conduction_states_at_300_K_per_cm3": 3.7e+19, "conduction_bottom_at": "near k = (0.12, 0, 0)", "distance_to_the_next_conduction_band_eV": 0.0, "hole_mass_mₑ": 0.46, "hole_density_of_states_mass_mₑ": 1.7, "effective_density_of_valence_states_at_300_K_per_cm3": 5.4e+19, "valence_top_at": "Γ", "distance_to_the_next_valence_band_eV": 0.0}, "structure": {"cell": {"a": 5.46}, "sites": [["Ga", "3c", 0, 0.5, 0.5], ["Al", "1a", 0, 0, 0], ["P", "4e", 0.25, 0.25, 0.25]], "relaxed_in": "r²SCAN", "starting_structure": "an ordered model of a disordered alloy, made by putting other elements into a structure from the Materials Project or the Crystallography Open Database and relaxing it with the learned potential PET-OMat"}, "ground_state": {"method": "r²SCAN", "program": "dft", "energy_above_hull_meV_per_atom": 3, "magnetic_order": "none"}, "notes_on_the_results": {"notes": ["Three bands meet at the valence top."]}, "run_times": {"this_property": ["r²SCAN single point with band energies, 3 runs (8 atoms, 54 k-points): from 5 s (bands at 2 k-points) to 21 s (bands at 123 k-points) on 4 vCPUs (AMD EPYC), summing to 35 s.", "r²SCAN single point with band energies, 4 runs (8 atoms, 54 k-points): from 6 s (bands at 248 k-points) to 9 s (bands at 229 k-points) on 16 vCPUs (AMD EPYC), summing to 30 s.", "BoltzTraP2, band interpolation and Boltzmann transport (8 atoms, 9 bands, 600 irreducible k-points): 32 s on 4 vCPUs (AMD EPYC).", "Together these used 12 vCPU-minutes."]}}